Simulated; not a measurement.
{"formula": "Bi2MgO6", "space_group": "P4_2/mnm", "property": "orbital make-up of the electronic states", "method": {"name": "r²SCAN, with Löwdin's projections of the states", "program": "our DFT code", "known_error": "In our tests on 61 crystals, our DFT code and VASP agreed within 0.05 eV on a centre and 1 point on a share nine times in ten, but another choice of orbitals often changes a share by 10 to 60% of itself, and typically moves a centre by 0.1 eV, or by 0.3 for an early metal's d and 0.7 for a metal's p."}, "notes": ["Our DFT code projects the states on free atoms' orbitals, made orthogonal by Löwdin's method, and our own script averages over energy, so counts and shares are approximate.", "A shell's centre is the mean energy of the middle 80% of its filled states, over all its element's atoms, and its marks are the means around their 10% and 90% points. Its count includes its share of the bonds, so a formally empty shell has one too.", "What a shell has below the lowest energy that is counted, as in the 2s bands of N, O and F, is left out, so its count can be short.", "Energies are from the valence-band top, and states are counted down to −12 eV, or −17 for Bi 6s. A shell may have gaps between its marks, so its centre is a mean and needn't be a level. Weight in a distant band can pull a mark far out, and the centre too.", "The shares of the highest filled and the lowest empty state are means over any states that are degenerate with them. Those within 0.3 eV can differ, since a flatter band nearby can outweigh that state.", "The rest of the states lies in shells that aren't named, such as most elements' outer s, or in no orbital, as between the atoms. Most metals' empty p shells aren't projected on, so their neighbours' counts and shares take in part of that weight.", "These states are calculated without spin–orbit coupling, which would split Bi 6p.", "The remaining notes are on the crystal's structure and ground state.", "The ground state's two gaps alone don't show whether spin–orbit coupling has inverted the bands."], "caution": "The crystal's structure or ground state is in some doubt; see the notes after the results.", "structure": {"cell": {"a": 4.843, "c": 9.762}, "sites": [["Bi", "4e", 0, 0, 0.333], ["Mg", "2a", 0, 0, 0], ["O", "4f", 0.3035, 0.3035, 0], ["O", "8j", 0.3075, 0.3075, 0.3344]], "relaxed_in": "r²SCAN", "starting_structure": "a calculated one from the Materials Project"}, "values": {"filled_shells": {"Bi 6s": {"electrons_per_atom": 1.0, "centre_eV": -8.94, "lower_mark_eV": -10.2, "upper_mark_eV": -7.2}, "Bi 6p": {"electrons_per_atom": 1.1, "centre_eV": -4.09, "lower_mark_eV": -5.4, "upper_mark_eV": -2.5}, "O 2p": {"electrons_per_atom": 5.0, "centre_eV": -2.18, "lower_mark_eV": -5.3, "upper_mark_eV": -0.7}}, "shares_within_0.3_eV_of_the_valence_band_top_percent": {"O 2p": 99, "the rest": 1}, "shares_within_0.3_eV_of_the_conduction_band_bottom_percent": {"O 2p": 50, "Bi 6s": 27, "the rest": 22}, "shares_of_the_highest_filled_state_percent": {"O 2p": 100}, "shares_of_the_lowest_empty_state_percent": {"O 2p": 44, "Bi 6s": 29, "the rest": 27}}, "ground_state": {"method": "r²SCAN", "program": "our DFT code", "energy_above_hull_meV_per_atom": 14, "magnetic_order": "none"}, "notes_on_the_results": {"notes": ["The remaining notes are on the crystal's structure and ground state.", "In r²SCAN, a gap as narrow as this crystal's is often half the real one, or less."]}, "run_times": {"this_property": ["Our DFT code, r²SCAN single point with density of states (18 atoms, 108 k-points, 864-point k-mesh for the density of states): 23 s on 16 vCPUs (Intel Xeon)."]}}